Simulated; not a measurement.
{"formula": "C4H6O3", "space_group": "P2_1/c", "property": "electric field gradients and quadrupole couplings", "method": {"name": "r²SCAN+rVV10", "program": "dft", "known_error": "In our tests on 74 crystals, 83 quadrupole couplings of various elements lay typically 10% from the measured ones, and within 25% four times in five, though small ones can be far off."}, "notes": ["The gradients are for atoms at rest. Vzz is the tensor's principal value of largest size. A coupling is the size of eQVzz/h, for the isotope's tabulated quadrupole moment Q (Stone, IAEA, INDC(NDS)-0833, 2021). A site's number counts its element's sites in the structure's order.", "Our tests had no ²H. Where water or a CH₃, NH₃ or NH₄ group turns, a measured coupling is an average, and can be far smaller.", "The remaining notes are on the crystal's structure and ground state.", "In a crystal of molecules, the gap in r²SCAN+rVV10 was typically 35 to 45% narrower than by G₀W₀ in our tests."], "caution": "The crystal's structure or ground state is in some doubt; see the notes after the results.", "values": {"sites": {"C1": {"Vzz_1e21_V_per_m2": -0.75, "asymmetry": 0.54}, "C2": {"Vzz_1e21_V_per_m2": 5.31, "asymmetry": 0.13}, "C3": {"Vzz_1e21_V_per_m2": 5.3, "asymmetry": 0.15}, "C4": {"Vzz_1e21_V_per_m2": -2.54, "asymmetry": 0.58}, "H1": {"Vzz_1e21_V_per_m2": 2.67, "asymmetry": 0.07, "isotope": "2H", "quadrupole_coupling_size_MHz": 0.185, "highest_NQR_line_MHz": 0.142}, "H2": {"Vzz_1e21_V_per_m2": 2.71, "asymmetry": 0.03, "isotope": "2H", "quadrupole_coupling_size_MHz": 0.188, "highest_NQR_line_MHz": 0.142}, "H3": {"Vzz_1e21_V_per_m2": 2.67, "asymmetry": 0.01, "isotope": "2H", "quadrupole_coupling_size_MHz": 0.184, "highest_NQR_line_MHz": 0.139}, "H4": {"Vzz_1e21_V_per_m2": 2.65, "asymmetry": 0.08, "isotope": "2H", "quadrupole_coupling_size_MHz": 0.183, "highest_NQR_line_MHz": 0.141}, "H5": {"Vzz_1e21_V_per_m2": 2.76, "asymmetry": 0.1, "isotope": "2H", "quadrupole_coupling_size_MHz": 0.191, "highest_NQR_line_MHz": 0.148}, "H6": {"Vzz_1e21_V_per_m2": 2.66, "asymmetry": 0.06, "isotope": "2H", "quadrupole_coupling_size_MHz": 0.184, "highest_NQR_line_MHz": 0.14}, "O1": {"Vzz_1e21_V_per_m2": 16.5, "asymmetry": 0.46, "Vzz_axis": "at 26° to its shortest bond (to C)", "isotope": "17O", "quadrupole_coupling_size_MHz": 10.2, "highest_NQR_line_MHz": 2.95}, "O2": {"Vzz_1e21_V_per_m2": 16.5, "asymmetry": 0.51, "Vzz_axis": "at 27° to its shortest bond (to C)", "isotope": "17O", "quadrupole_coupling_size_MHz": 10.2, "highest_NQR_line_MHz": 2.93}, "O3": {"Vzz_1e21_V_per_m2": -13.1, "asymmetry": 0.48, "Vzz_axis": "at 90° to its shortest bond (to C)", "isotope": "17O", "quadrupole_coupling_size_MHz": 8.13, "highest_NQR_line_MHz": 2.34}}}, "structure": {"cell": {"a": 5.952, "b": 11.22, "c": 7.704, "beta": 126.14}, "sites": [["C", "4e", 0.0758, 0.2123, 0.3257], ["C", "4e", 0.1178, 0.0938, 0.2585], ["C", "4e", 0.2312, 0.7367, 0.3094], ["C", "4e", 0.291, 0.5274, 0.2664], ["H", "4e", 0.0574, 0.0952, 0.0942], ["H", "4e", 0.1625, 0.2101, 0.4962], ["H", "4e", 0.1819, 0.2176, 0.8015], ["H", "4e", 0.2873, 0.6838, 0.7621], ["H", "4e", 0.3297, 0.0608, 0.3643], ["H", "4e", 0.3203, 0.7424, 0.4801], ["O", "4e", 0.0511, 0.5022, 0.2349], ["O", "4e", 0.3741, 0.6397, 0.2852], ["O", "4e", 0.432, 0.0532, 0.7724]], "relaxed_in": "r²SCAN+rVV10", "starting_structure": "a measured one from the Crystallography Open Database"}, "ground_state": {"method": "r²SCAN+rVV10", "program": "dft", "energy_above_hull_meV_per_atom": 209, "magnetic_order": "none"}, "notes_on_the_results": {"notes": ["By Löwdin's projections, O1's p orbital along the axis of Vzz holds 1.27 electrons, and the two across it 1.72 each on average; O2's p orbital along the axis of Vzz holds 1.27 electrons, and the two across it 1.72 each on average; O3's p orbital along the axis of Vzz holds 1.80 electrons, and the two across it 1.51 each on average. These counts move charge from anions to cations, so they compare only between sites with like neighbours, and to about 0.03 electron. In our tests such counts followed large changes of a gradient, but not always those of about 10%.", "The remaining notes are on the crystal's structure and ground state.", "Its volume ends 8% smaller than in the measured structure from which it began. The calculation leaves out thermal and zero-point expansion.", "Learned potentials relaxed some other structures of this formula and put them higher, and DFT didn't calculate them, so one may still be lower."]}, "run_times": {"this_property": ["r²SCAN+rVV10 single point with electric field gradients (52 atoms, 108 k-points): 17 s on 16 vCPUs (Intel Xeon).", "r²SCAN+rVV10 single point (52 atoms, 108 k-points): 49 s on 16 vCPUs (Intel Xeon).", "Together these used 18 vCPU-minutes."]}}